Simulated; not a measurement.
{"material": "amorphous Zn₆₂In₂₄Ga₁₄ oxide", "nominal_atomic_percent": {"Ga": 6.39, "In": 10.96, "O": 54.34, "Zn": 28.31}, "how_its_cells_were_made": "The learned potential PET-MAD-S 1.6 cooled 6 melts of about 102 atoms (starting temperature 2700 to 3800 K) at 59 to 83 K/ps, with its pressure corrected to DFT's, to 45% of their starting temperature, and then to 300 K in a few ps. VASP, in r²SCAN+rVV10 without spin, then relaxed each glass's atoms and volume at 0 K. Springs kept the hot anions from pairing. So fast a quench leaves more disorder than a real glass has, and the composition may really crystallise or unmix.", "cell": "Number 3 of 6. One cell's values scatter about the glass's.", "atoms_in_the_cell": {"Ga": 7, "In": 11, "O": 56, "Zn": 29}, "structure": {"method": "A learned potential's quench, last relaxed in r²SCAN+rVV10 by our DFT code.", "cubic_cell_side_angstrom": 10.934, "positions_angstrom": {"Ga": [[5.35, 4.85, 4.78], [8.83, 3.57, 9.09], [10.52, 5.48, 7.14], [5.85, 4.53, 10.14], [4.71, 10.49, 9.61], [9.26, 3.5, 1.7], [2.38, 3.91, 5.65]], "In": [[3.55, 10.19, 1.65], [2.02, 6.99, 6.24], [8.04, 6.46, 10.77], [9.47, 0.32, 3.05], [1.56, 2.02, 2.13], [8.31, 9.39, 0.64], [3.69, 7.15, 0.23], [0.51, 5.53, 0.71], [8.35, 6.17, 3.24], [5.36, 8.74, 7.0], [6.23, 9.61, 3.43]], "O": [[9.1, 7.65, 4.53], [0.55, 6.37, 2.66], [7.42, 2.51, 5.16], [4.53, 4.14, 8.91], [5.97, 10.17, 8.36], [2.24, 5.79, 10.6], [10.15, 6.67, 10.62], [7.89, 0.14, 10.32], [5.65, 0.67, 3.76], [2.26, 8.47, 1.36], [0.96, 9.33, 9.16], [6.03, 6.99, 7.72], [3.03, 3.05, 1.14], [1.9, 0.35, 0.75], [7.53, 4.94, 9.28], [0.04, 1.67, 3.44], [6.02, 4.57, 6.47], [7.6, 7.59, 1.64], [2.84, 0.33, 3.33], [3.0, 6.6, 8.02], [10.43, 2.44, 6.28], [4.93, 0.26, 0.36], [1.21, 10.73, 6.12], [3.92, 8.85, 9.99], [8.34, 5.06, 1.37], [3.36, 9.14, 6.86], [7.81, 10.25, 2.4], [8.9, 5.19, 6.41], [9.43, 4.36, 3.63], [1.81, 8.04, 4.52], [5.08, 1.45, 6.6], [4.86, 8.67, 2.3], [8.08, 2.28, 8.0], [0.16, 1.05, 8.87], [0.16, 7.2, 7.46], [0.89, 5.14, 5.78], [2.65, 2.02, 5.66], [9.17, 10.04, 7.36], [3.36, 0.66, 8.79], [8.19, 2.05, 2.19], [2.07, 3.75, 3.73], [10.48, 4.32, 8.62], [3.65, 5.34, 5.56], [6.02, 3.02, 0.19], [8.67, 0.13, 5.02], [0.17, 3.64, 1.47], [6.57, 9.41, 5.48], [8.44, 8.34, 9.73], [9.1, 2.74, 10.71], [0.09, 9.72, 3.2], [5.65, 6.18, 0.05], [6.33, 6.08, 3.83], [3.81, 6.13, 2.17], [4.99, 3.4, 3.67], [10.08, 10.56, 0.81], [2.26, 3.55, 7.67]], "Zn": [[4.64, 5.62, 7.47], [9.79, 0.91, 10.3], [4.4, 2.07, 0.46], [0.73, 9.65, 1.29], [8.67, 9.18, 5.58], [6.68, 0.6, 5.49], [1.67, 10.02, 4.34], [3.57, 4.27, 2.52], [4.08, 1.59, 4.42], [2.41, 7.2, 2.91], [7.83, 9.96, 8.72], [2.59, 8.46, 8.62], [3.06, 0.19, 6.8], [6.56, 2.78, 6.93], [3.95, 2.45, 7.92], [10.8, 7.89, 3.75], [1.68, 0.23, 9.8], [7.38, 1.71, 0.34], [9.07, 1.08, 6.73], [9.04, 3.52, 5.33], [7.4, 5.85, 7.23], [10.46, 7.92, 9.21], [0.51, 2.71, 7.95], [0.39, 4.68, 3.68], [6.69, 2.37, 3.35], [0.78, 1.5, 5.19], [5.72, 6.8, 2.1], [0.13, 10.26, 7.64], [2.53, 4.88, 9.01]]}}, "density": {"method": "The volume that VASP's r²SCAN+rVV10 gave after the learned potential's quench.", "known_error": "It was 4% from the measured density (root mean square) in 45 oxide glasses and dense films.", "g_per_cm3": 5.77}, "thermal_conductivity": {"method": "Calculated by the harmonic theory of Allen and Feldman, in r²SCAN+rVV10 without spin, by our plane-wave PAW DFT code. That relaxed the cell's atoms again at its volume, to 0.003 eV/Å, and found its force constants by perturbation theory, at 500 eV and Γ. They were interpolated to 4×4×4 wavevectors, with the long-ranged forces of the Born charges. A mode's diffusivity sums its couplings to the others by the heat flux, and we gave that sum's delta function a Gaussian's standard deviation of 0.91 meV, which is four spacings of the lower half of the modes. The modes have Bose–Einstein statistics, and the structure is frozen at every temperature. Anharmonicity, the long free paths of sound waves, any electrons' heat and a film's interfaces are left out.", "known_error": "It usually reads low, and it failed its check on films. For about 55 bulk oxide glasses at room temperature, it gave a median 0.8 of the measured value, and 0.65 to 1.1 for eight in ten. About a quarter of those were measured as diffusivities, which we multiplied by our own heat capacities. For 19 oxide and nitride films the median was 0.8 too, but that range was 0.5 to 1.6, and it predicted the changes between one laboratory's films no better than assuming none. In–Zn and In–Ga–Zn oxides read 0.45 to 0.75, and no oxide of Hf or Zr could be checked. Other temperatures are nearly unchecked, and the cold values can be much lower still, as Si₃N₄'s was at 100 K.", "at_300_k_w_per_m_k": 0.724, "along_x_y_and_z_at_300_k_w_per_m_k": [0.747, 0.75, 0.674], "by_temperature_w_per_m_k": {"100 K": 0.438, "150 K": 0.557, "200 K": 0.635, "250 K": 0.688, "300 K": 0.724, "400 K": 0.767, "500 K": 0.79, "600 K": 0.803}}, "dielectric_response": {"method": "Perturbation theory in r²SCAN+rVV10 by our DFT code, on a shifted 2×2×2 mesh, with the ions' part from the harmonic modes at Γ. One soft mode can dominate that part in a cell.", "known_error": "These weren't themselves checked against measurements. In 356 oxide cells both constants were a median 2% above those of a method in VASP, whose static constant erred by about 25% against measured oxides. That one was 1.6 to 1.8 times too high for five of nine films with much La or Zr, and only 0.4 to 0.6 of the four highest measured constants, those of Nb₂O₅, SrTa₂O₆, LaLuO₃ and a bismuth borate.", "electronic_dielectric_constant": 4.24, "static_dielectric_constant": 13.1, "mean_born_charges_e": {"Ga": 2.88, "In": 3.14, "O": -2.06, "Zn": 2.08}}, "run_times": ["r²SCAN+rVV10 relaxation, perturbation theory with a field and Allen–Feldman sums in our DFT code (103 atoms): 690 s on 16 vCPUs (AMD EPYC)."]}